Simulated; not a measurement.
{"formula": "Pt5AgP", "space_group": "P4/mmm", "property": "shifts of the vibrations at Γ with pressure", "method": {"name": "harmonic modes at Γ, from force constants by perturbation theory in r²SCAN, in cells with 2% less and more volume, with the shape and atoms relaxed", "program": "The DFT code, with our own scripts for the modes and their slopes", "known_error": "In our only test on a metal, Sb, the slope was nearly twice the measured one, while in 14 insulators without moments, half of 62 measured slopes, all under 10 cm⁻¹ per GPa, were met within 0.4."}, "notes": ["A Grüneisen parameter is −d ln ν/d ln V, and a slope is that times the frequency over the bulk modulus, both at zero pressure and 0 K.", "Under 50 cm⁻¹ neither a Grüneisen parameter nor a slope counts as a value, since a small error in the forces can change them much.", "In our tests, two codes' Grüneisen parameters differed by up to 0.15 for lines above 170 cm⁻¹, and mostly by up to 0.4 for those from 90 to 150, and none under 90 was compared. For a line near 90 cm⁻¹ that pressure softens fast, they were −5.9 and −4.4.", "In our tests on 20 non-magnetic metals in r²SCAN, 1.5 times the k-points along each axis changed the highest line's Grüneisen parameter by 3% or less in 18, and by 10 and 14% in the other two.", "The k-points can move a metal's low modes far: in our tests a denser mesh raised one by half in one metal, and made a large imaginary one real in another.", "The values leave out spin–orbit coupling."], "caution": "Some of these results are doubtful; see the notes after them.", "structure": {"cell": {"a": 3.92, "c": 7.068}, "sites": [["Pt", "1a", 0, 0, 0], ["Pt", "4i", 0, 0.5, 0.2978], ["Ag", "1c", 0.5, 0.5, 0], ["P", "1b", 0, 0, 0.5]], "relaxed_in": "r²SCAN", "starting_structure": "a calculated one from the Materials Project"}, "values": {"highest_mode_slope_cm-1_per_GPa": 3.6, "highest_mode_gruneisen_parameter": 2.48, "least_gruneisen_parameter_of_modes_from_50_cm-1": 2.2, "modes": [{"frequency_cm-1": 48, "symmetry": "Eg", "allowed_in": "Raman", "gruneisen_parameter": null, "slope_cm-1_per_GPa": null, "kinetic_energy_and_motion": "Pt 100%"}, {"frequency_cm-1": 75, "symmetry": "Eu", "allowed_in": "infrared", "gruneisen_parameter": 4.1, "slope_cm-1_per_GPa": 1.4, "kinetic_energy_and_motion": "Pt 79%, Ag 20%"}, {"frequency_cm-1": 77, "symmetry": "B2u", "allowed_in": "neither Raman nor infrared", "gruneisen_parameter": 3.3, "slope_cm-1_per_GPa": 1.1, "kinetic_energy_and_motion": "Pt 100%"}, {"frequency_cm-1": 105, "symmetry": "A2u", "allowed_in": "infrared", "gruneisen_parameter": 3.9, "slope_cm-1_per_GPa": 1.9, "kinetic_energy_and_motion": "Pt 77%, Ag 23%"}, {"frequency_cm-1": 126, "symmetry": "B1g", "allowed_in": "Raman", "gruneisen_parameter": 2.4, "slope_cm-1_per_GPa": 1.4, "kinetic_energy_and_motion": "Pt 100%"}, {"frequency_cm-1": 131, "symmetry": "Eu", "allowed_in": "infrared", "gruneisen_parameter": 2.2, "slope_cm-1_per_GPa": 1.3, "kinetic_energy_and_motion": "Pt 83%"}, {"frequency_cm-1": 134, "symmetry": "A1g", "allowed_in": "Raman", "gruneisen_parameter": 2.7, "slope_cm-1_per_GPa": 1.6, "kinetic_energy_and_motion": "Pt 100%"}, {"frequency_cm-1": 156, "symmetry": "Eg", "allowed_in": "Raman", "gruneisen_parameter": 2.6, "slope_cm-1_per_GPa": 1.8, "kinetic_energy_and_motion": "Pt 100%"}, {"frequency_cm-1": 165, "symmetry": "A2u", "allowed_in": "infrared", "gruneisen_parameter": 2.9, "slope_cm-1_per_GPa": 2.1, "kinetic_energy_and_motion": "Ag 68%, Pt 32%"}, {"frequency_cm-1": 179, "symmetry": "Eu", "allowed_in": "infrared", "gruneisen_parameter": 2.5, "slope_cm-1_per_GPa": 2.0, "kinetic_energy_and_motion": "Ag 66%, Pt 32%"}, {"frequency_cm-1": 266, "symmetry": "Eu", "allowed_in": "infrared", "gruneisen_parameter": 3.2, "slope_cm-1_per_GPa": 3.8, "kinetic_energy_and_motion": "P 81%, Pt 19%; stretches Pt–P"}, {"frequency_cm-1": 326, "symmetry": "A2u", "allowed_in": "infrared", "gruneisen_parameter": 2.48, "slope_cm-1_per_GPa": 3.6, "kinetic_energy_and_motion": "P 97%; stretches Pt–P"}], "bulk_modulus_GPa": 221, "percent_change_of_axes_for_1_percent_of_volume": {"a": 0.3, "c": 0.39}}, "ground_state": {"method": "r²SCAN", "program": "dft", "energy_above_hull_meV_per_atom": 22, "magnetic_order": "none"}, "notes_on_the_results": {"notes": ["If it's really a metal, free electrons largely hide the infrared lines.", "Its harmonic spectrum, by frozen waves, has a mode of 18i cm⁻¹ at A, so the crystal may distort at 0 K, and all of this is for the undistorted structure."]}, "run_times": {"this_property": ["r²SCAN relaxation in a fixed cell, 5 runs (7 atoms, 810 k-points): from 6 s (2 steps) to 10 s (3 steps) on 16 vCPUs (AMD EPYC), summing to 36 s.", "r²SCAN DFPT Γ-point phonons with their ground state, 3 runs (7 atoms, 810 k-points): 5.5 to 6.4 min each on 16 vCPUs (AMD EPYC), summing to 18 min.", "Together these used 5.0 vCPU-hours."]}}